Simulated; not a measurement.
{"formula": "CaS2O3·6H2O", "space_group": "P-1", "property": "relaxed structure and formation energy", "method": {"name": "r²SCAN+rVV10", "program": "dft", "known_error": "On molecular and organic crystals with hydrogen in our tests, none with a Hubbard U, it put 14 formation energies 0.1 eV per atom below their measured enthalpies, and made volumes 5% too small, on average. Its competing phases and elements may have used any of our builds. Put on one zero, their energies agreed within 0.13 meV per atom in nine of ten, but about one magnetic run in fifty ended in another state."}, "notes": ["The hull is built from a list of measured and predicted phases of these elements, in the same method. Most of those were relaxed by a learned potential and then loosely by DFT, which in a few left the potential's cell as it was.", "The formation energy leaves out zero-point energy, which matters with so much hydrogen.", "A label such as H1 counts that element's sites, in the structure's order.", "The formation energy is relative to fcc Ca, H₂ molecules, orthorhombic S₈ and O₂ molecules.", "Our list of phases has no other structure of this formula, so none was compared.", "The gap in r²SCAN+rVV10 is typically 20 to 30% too narrow, by our tests."], "values": {"formation_energy_eV_per_atom": -1.299, "energy_above_hull_meV_per_atom": 12, "cohesive_energy_eV_per_atom": 3.88, "band_gap_eV": 4.8, "gap_is_direct": false, "least_direct_gap_eV": 4.84, "density_g_per_cm3": 1.98, "volume_Å3_per_atom": 9.09, "magnetic_order": "none", "dimensions_of_bonding": 1, "is_polar": false, "nearest_neighbours_Å": {"H–O": 0.97, "S–O": 1.47, "S–S": 2.02, "Ca–O": 2.36}, "neighbours": {"Ca": "8 O at 2.36 to 2.52 Å [CaO₈ square antiprism]", "H1, H4 and H7": "1 O at 0.97 to 0.98 Å, facing 1 S at 2.30 to 2.43 Å (O–H···S 168 to 173°)", "H2, H3, H5, H6, H8, H9, H11 and H12": "1 O at 0.97 to 0.98 Å, facing 1 O at 1.80 to 1.88 Å (O–H···O 151 to 168°)", "H10": "1 O at 0.97 Å, facing 1 S at 2.53 Å (O–H···S 156°)", "S1": "1 S at 2.02 Å", "S2": "3 O (1 at 1.47, 1 at 1.48 and 1 at 1.49 Å) and 1 S at 2.02 Å", "O1, O2, O3, O4, O6 and O8": "2 H at 0.97 to 0.98 Å (105 to 108° apart) and 1 Ca at 2.36 to 2.52 Å", "O5 and O7": "1 S at 1.47 to 1.48 Å and 1 Ca at 2.38 to 2.49 Å", "O9": "1 S at 1.49 Å"}, "lowest_mixture_of_other_formulas": [{"formula": "H2O", "space_group": "R-3", "share_of_atoms": 0.75, "formation_energy_eV_per_atom": -1.067, "structure_is_from": "the Materials Project"}, {"formula": "CaSO4", "space_group": "Cmcm", "share_of_atoms": 0.188, "formation_energy_eV_per_atom": -2.445, "structure_is_from": "the Materials Project"}, {"formula": "S", "share_of_atoms": 0.042}, {"formula": "CaS", "space_group": "Fm-3m", "share_of_atoms": 0.021, "formation_energy_eV_per_atom": -2.485, "structure_is_from": "the Materials Project"}], "energy_above_that_mixture_meV_per_atom": 12}, "measured": ["Measured at an unlisted temperature: a = 5.820 Å, b = 7.439 Å, c = 11.295 Å, α = 72.54°, β = 81.45° and γ = 87.28° (doi:10.1107/S0108270104017986; COD 2014554). The relaxed volume is 5.4% smaller. In the measured cell, the relaxed fractional coordinates put every atom but H within 0.11 Å of its measured place, and every H within 0.33 Å. A measured place of H is often rough, above all where it was found with X-rays, which hardly see H and put it too near the atom that it is bonded to.", "Measured: density 1.87 g/cm³ (triclinic).", "Measured: density 1.872 g/cm³ (triclinic, 298 K).", "Measured: density 1.872 g/cm³ (triclinic).", "Measured: volume 9.61 Å³/atom (293 K, diffraction)."], "structure": {"cell": {"a": 5.708, "b": 7.355, "c": 11.074, "alpha": 72.07, "beta": 80.68, "gamma": 87.53}, "sites": [["Ca", "2i", 0.0895, 0.3903, 0.2635], ["H", "2i", -0.0102, 0.7783, 0.0988], ["H", "2i", 0.0329, 0.0395, 0.6163], ["H", "2i", 0.0722, 0.3355, 0.5464], ["H", "2i", 0.1317, 0.9689, 0.7459], ["H", "2i", 0.1707, 0.7297, 0.4744], ["H", "2i", 0.1922, 0.6594, 0.931], ["H", "2i", 0.2623, 0.7804, 0.1029], ["H", "2i", 0.3035, 0.3869, -0.0071], ["H", "2i", 0.3587, 0.6645, 0.8034], ["H", "2i", 0.3576, 0.189, 0.0893], ["H", "2i", 0.4462, 0.0633, 0.3535], ["H", "2i", 0.4619, 0.2226, 0.416], ["S", "2i", 0.3789, 0.1004, 0.8537], ["S", "2i", 0.4454, 0.3014, 0.6803], ["O", "2i", -0.0007, 0.7335, 0.5014], ["O", "2i", 0.0336, 0.9304, 0.6938], ["O", "2i", 0.137, 0.7068, 0.0886], ["O", "2i", 0.222, 0.5968, 0.8637], ["O", "2i", 0.2269, 0.4128, 0.6554], ["O", "2i", 0.3061, 0.3181, 0.0835], ["O", "2i", 0.3579, 0.576, 0.321], ["O", "2i", 0.4352, 0.2013, 0.3367], ["O", "2i", 0.4859, 0.7981, 0.4182]], "relaxed_in": "r²SCAN+rVV10", "before_relaxation": {"source": "a measured one from the Crystallography Open Database", "space_group": "P-1", "cell": {"a": 5.82, "b": 7.439, "c": 11.295, "alpha": 72.54, "beta": 81.45, "gamma": 87.28}, "sites": [["Ca", "2i", 0.0838, 0.3912, 0.2676], ["H", "2i", 0.013, 0.77, 0.098], ["H", "2i", 0.032, 0.013, 0.633], ["H", "2i", 0.074, 0.325, 0.531], ["H", "2i", 0.123, 0.962, 0.73], ["H", "2i", 0.135, 0.713, 0.48], ["H", "2i", 0.189, 0.654, 0.919], ["H", "2i", 0.221, 0.758, 0.107], ["H", "2i", 0.304, 0.36, 0.022], ["H", "2i", 0.327, 0.637, 0.826], ["H", "2i", 0.338, 0.21, 0.1], ["H", "2i", 0.432, 0.084, 0.359], ["H", "2i", 0.456, 0.218, 0.397], ["S", "2i", 0.3897, 0.1072, 0.8521], ["S", "2i", 0.4481, 0.3028, 0.6841], ["O", "2i", 0.0004, 0.7213, 0.502], ["O", "2i", 0.0435, 0.9274, 0.6873], ["O", "2i", 0.128, 0.7034, 0.0937], ["O", "2i", 0.2161, 0.6002, 0.8661], ["O", "2i", 0.2349, 0.4147, 0.6615], ["O", "2i", 0.3018, 0.3093, 0.0926], ["O", "2i", 0.3585, 0.5778, 0.3174], ["O", "2i", 0.4226, 0.1971, 0.3421], ["O", "2i", 0.491, 0.7941, 0.4123]]}}, "notes_on_the_results": {"notes": ["DFT reaches this structure both by itself and after a learned potential has taken the relaxation's first steps. No distortion of lower symmetry was looked for, except any that an order of spins or orbitals brings, so the crystal may be unstable against one.", "Its volume ends 5% smaller than in the measured structure from which it began. The calculation leaves out thermal and zero-point expansion.", "Through its 8 O, Ca shares corners with 2 S. Through its 3 O, S2 shares corners with 2 Ca.", "The strongest bonds, judged by their lengths, form chains, and the shortest contact between those is H–O at 1.80 Å. Between atoms other than H it is O–O at 2.75 Å.", "The relaxed crystal is itself among the listed phases, one from the Materials Project, and the Materials Project or the COD lists a sample in its space group.", "No moments survive from a start with parallel spins.", "The band gap is indirect, from a point near k = (−0.36, 0.11, 0.25) to Γ. The least direct gap lies at Γ. Here k is in the reciprocal axes of the conventional cell."]}, "run_times": {"relaxation_and_ground_state": ["The learned potential PET-MAD, first guess at the structure, which DFT may not use (48 atoms): 32 s on 4 vCPUs (AMD EPYC).", "r²SCAN+rVV10 single point, 2 runs (48 atoms, 24 k-points, spin-polarised): 13 to 14 s each on 16 vCPUs (AMD EPYC).", "r²SCAN+rVV10 relaxation, 3 runs (48 atoms): from 14 s (18 k-points, 10 steps) to 30 s (24 k-points, 10 steps) on 16 vCPUs (AMD EPYC), summing to 72 s.", "r²SCAN+rVV10 single point with band energies, 2 runs (48 atoms, 24 k-points): 15 s (bands at 22 k-points) and 33 s (bands at 103 k-points) on 16 vCPUs (AMD EPYC).", "Together these used 41 vCPU-minutes."]}}